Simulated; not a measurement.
{"formula": "La7Co4InGe12", "space_group": "P4/m", "property": "magnetic ground state among collinear orders", "method": {"name": "r²SCAN", "program": "dft", "known_error": "On metals of V to Ni other than oxides and halides in our tests, it told rightly whether a magnet has a net moment or is an antiferromagnet in 82 of 96, made strong magnets' net moments 14% too large on average, and gave moments to 13 of 22 that have no magnetic order. Its competing phases and elements may have used any of our builds. Put on one zero, their energies agreed within 0.13 meV per atom in nine of ten, but about one magnetic run in fifty ended in another state."}, "notes": ["The moments are spins alone, and a site's is that within a sphere whose radius is about 0.4 of its atom's shortest bond.", "r²SCAN puts the magnetic metals Cr, Fe and Co too low in energy beside many of their compounds, so one that has been made can seem unstable, most of all where that element is among its competing phases.", "Plain r²SCAN's moments in the antiferromagnetic metals that we tested were about right where the measured ones are large, but 1 to 2 μB too high where those are about 2 μB or less. Plain r²SCAN also gives moments, small or large, to many metals that have no magnetic order."], "caution": "Some of these results are doubtful; see the notes after them.", "structure": {"cell": {"a": 10.723, "c": 4.383}, "sites": [["La", "1a", 0, 0, 0], ["La", "2f", 0, 0.5, 0.5], ["La", "4k", 0.3184, 0.3216, 0.5], ["Co", "4j", 0.1154, 0.7252, 0], ["In", "1c", 0.5, 0.5, 0], ["Ge", "4j", 0.1092, 0.2848, 0], ["Ge", "4j", 0.209, 0.5159, 0], ["Ge", "4k", 0.0529, 0.7974, 0.5]], "relaxed_in": "r²SCAN", "starting_structure": "a guess, made by putting other elements into another crystal's structure, and relaxing or resizing it with learned potentials"}, "values": {"magnetic_order": "antiferromagnetic", "kind_of_order_is_decided_in_this_method": true, "net_moment_μB_per_formula_unit": 0.0, "site_moments_μB": {"Co": [0.72, -0.72]}, "list_of_orders": [{"order": "the ground state's order (spins opposed in all of the Co–Co pairs at 4.38 Å, all at 4.51 Å and none at 5.43 Å)", "energy_meV_per_magnetic_atom": -8.8}, {"order": "spins opposed in all of the Co–Co pairs at 4.38 Å, all at 4.51 Å and all at 5.43 Å (0.5 μB on Co)", "energy_meV_per_magnetic_atom": -4.0}, {"order": "spins opposed in all of the Co–Co pairs at 4.38 Å, none at 4.51 Å and none at 5.43 Å (0.5 μB on Co)", "energy_meV_per_magnetic_atom": -2.2}, {"order": "spins opposed in all of the Co–Co pairs at 4.38 Å, none at 4.51 Å and all at 5.43 Å (0.4 μB on Co)", "energy_meV_per_magnetic_atom": -2.0}, {"order": "parallel spins (0.5 μB on Co)", "energy_meV_per_magnetic_atom": 0}]}, "ground_state": {"method": "r²SCAN", "program": "dft", "energy_above_hull_meV_per_atom": 78}, "notes_on_the_results": {"notes": ["By their coarse meshes of k-points, the list's energies can be several meV off.", "Spins are opposed in all of the Co–Co pairs at 4.38 Å and in all at 4.52 Å. DFT often gives a metal weak moments that the real one lacks, so this one's may not be real.", "This is the lowest state found from 14 collinear starts. The list's distances and energies, per Co, are from rougher runs with fewer k-points, on the structure relaxed from parallel spins. With the two compared states relaxed and with the full k-points, this state lies 11.0 meV per Co below parallel spins. The list leaves out further states, from −1.2 up."]}}